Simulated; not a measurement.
{"formula": "C10H6N4O4", "space_group": "P2_1/c", "property": "Bader charges", "method": {"name": "r²SCAN+rVV10, with Bader's analysis of the density", "program": "our DFT code", "known_error": "In our tests on over 100 crystals, our DFT code's and VASP's mean charges of an element differed by 0.01 e in the median, and by about 0.3 e at most, in perchlorates, where our DFT code's match a calculation with all the electrons."}, "notes": ["Sites are numbered by element in the order of the structure's list, and are given only where an element's atoms differ by 0.05 e or more.", "A Bader charge is not an oxidation state: in a salt it's usually smaller, and in an alloy it also counts how the atoms share the space.", "Our own script averages the atoms' charges, and gives any maximum of the density on a bond between two like atoms of a non-metal or metalloid to those atoms.", "The remaining notes are on the crystal's structure and ground state.", "In a crystal of molecules, the gap in r²SCAN+rVV10 was typically 35 to 45% narrower than by G₀W₀ in our tests."], "structure": {"cell": {"a": 5.77, "b": 5.424, "c": 15.588, "beta": 94.82}, "sites": [["C", "4e", 0.0153, 0.2192, 0.4301], ["C", "4e", 0.0718, 0.5685, 0.5335], ["C", "4e", 0.1279, 0.6029, 0.1327], ["C", "4e", 0.3494, 0.6884, 0.1574], ["C", "4e", 0.4175, 0.5978, 0.6172], ["H", "4e", 0.1882, 0.1529, 0.4495], ["H", "4e", 0.4623, 0.5961, 0.206], ["H", "4e", 0.4127, 0.4816, 0.3651], ["O", "4e", 0.1581, 0.6844, 0.848], ["O", "4e", 0.167, 0.216, 0.731], ["N", "4e", 0.0392, 0.1152, 0.675], ["N", "4e", 0.2826, 0.0227, 0.0576]], "relaxed_in": "r²SCAN+rVV10", "starting_structure": "a measured one from the Crystallography Open Database"}, "values": {"mean_charges_e": {"C": 0.29, "H": 0.13, "O": -0.49, "N": -0.43}, "charges_of_unlike_sites_e": {"C1": 0.02, "C2": 0.59, "C3": 0.21, "C4": 0.02, "C5": 0.6, "N1": 0.4, "N2": -1.27}, "mean_basin_volumes_Å3": {"C": 9.6, "H": 5.6, "O": 15.6, "N": 11.2}}, "ground_state": {"method": "r²SCAN+rVV10", "program": "our DFT code", "energy_above_hull_meV_per_atom": 499, "magnetic_order": "none"}, "notes_on_the_results": {"notes": ["The basins leave out 3% of the cell, where the density is under 0.001 electrons per bohr³.", "The remaining notes are on the crystal's structure and ground state.", "Its volume ends 8% smaller than in the measured structure from which it began. The calculation leaves out thermal and zero-point expansion."]}, "run_times": {"this_property": ["Our DFT code, r²SCAN+rVV10 single point with Bader charges (48 atoms, 80 k-points): 30 s on 16 vCPUs (Intel Xeon)."]}}